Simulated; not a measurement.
{"film": "organosilicate glass (SiCOH) with one methyl group to three Si", "guest": "Cs", "charge": "+1", "method": "Plane-wave PAW DFT in our DFT code, at Γ, in fixed periodic cells with one added atom of the guest. Many starts were proposed by a learned potential, and r²SCAN found every structure here, with a cutoff of 330 eV, coarse grids and a held total spin. Energies are single points at those structures, with a free spin and the program's search for lower electronic states, in r²SCAN, r²SCAN+rVV10 and PBEsol at 570 eV, and in HSE06 and DD-PBE0 at 510 eV. (The cutoffs are smooth, and the program's warnings quote their upper ends, 10% higher.) Another method may prefer another site, spin or path than r²SCAN's. DD-PBE0 is PBE0 with 1/ε∞ of exact exchange, here 0.48. A full shell with a wide gap was tested for a magnetic state only in r²SCAN. There is no spin–orbit coupling, and no thermal or zero-point term. A cell's highest filled and lowest empty Kohn–Sham levels are given where they lie at the guest, shifted for its images, which can put them outside the gap.", "cells": "The film is modelled by 5 periodic cells, with no surface, which were chosen from 12 for a low energy and a wide gap. Each was built from chosen groups, with no dangling bond, by Wooten, Winer and Weaire's bond switching on our own rough springs, at a chosen 1.72 g/cm³, so its chemistry is assumed, and a deposited film has more defects. The learned potential PET-MAD-S 1.6 then relaxed each, with or without a brief anneal, and kept whichever of 60 or more local disturbances lowered it, and r²SCAN+rVV10 relaxed it to zero stress. This record uses 3 of them.", "check_against_measurements": "This film and charge haven't been checked. In the method's main check, which it missed, singly charged ions' barriers in SiO₂ and As₂Se₃ were about a quarter too low. Six looser comparisons were from 56% too low to 31% too high, and four disputed or doubtful measurements were missed by factors of 2 to 9.", "known_errors": "Cells' barriers scatter by a median 21% of their mean. A missed chain leaves a barrier too high, and a missed site too low. Searched twice as hard from another seed, 11 barriers under 2.8 eV moved by a mean of 7% (37% at worst). Higher ones are usually too high: 11 moved by a mean of 12% (39% at worst), mostly downwards. The RPA, at r²SCAN's structures, differed from 113 full shells' barriers by a mean of 4%, and VASP's r²SCAN from 14 barriers by 1%. In cells four times as large, 9 barriers at charge +1 moved by a mean of 1.4%, and 3 other saddles weren't found again. Real films have rarer and deeper traps, and other defects, than a few small cells do.", "film_alone": {"atoms_in_a_cell": {"Si": 30, "C": 10, "O": 55, "H": 30}, "density_g_per_cm3": 1.79, "r²SCAN_permittivity_at_Γ_as_a_median_of_three_cells": {"static": 3.27, "optical": 2.07}, "gap_at_Γ_eV": {"r²SCAN": 6.36, "r²SCAN+rVV10": 6.22, "PBEsol": 5.68, "HSE06": 7.25, "DD-PBE0": 10.12}}, "definitions": "A cell's barrier is the highest top on the lowest chain of hops found that takes the guest from its lowest site to a site at least 10 Å away, and counts from the lowest site. The search, in r²SCAN, pulled the guest from the low sites in many directions, ran elastic bands between some of them, converged the saddles that mattered, and relaxed to both sides of each. The other methods were run only at the first site and r²SCAN's one or two highest tops, so they can miss their own highest. It's that atom's own barrier, with no field and no other defect. The charge is the whole cell's, and the barrier has no correction for its images. The film's strain energy is that of its atoms as they stand, with the guest taken away, over the untouched film. Its lasting change compares the last site with the first, each emptied and relaxed. Two of the film's atoms count as bonded up to 0.33 Å over their covalent radii's sum, unless both are Si, Ge, B or P and they share two or more N, O or C neighbours. A bond is listed as broken or made only if their distance also changes by over 0.5 Å, and a metal's contacts with metals, Si or Ge aren't listed.", "this_charge's_mean_energy_over_the_stablest_at_mid-gap_eV": {"r²SCAN": 0.0, "HSE06": 0.0}, "mean_barrier_eV": {"r²SCAN": 0.88, "r²SCAN+rVV10": 0.86, "PBEsol": 0.77, "HSE06": 0.9, "DD-PBE0": 0.89}, "methods_spread_percent_of_r²SCAN's": 15, "methods_agree_on_the_cells'_order": true, "rates": {"about": "log₁₀ of the rate a second of such a move, from each method's mean barrier, with an assumed prefactor of 10¹³ a second, no field, and the film and the charge unchanged. An error of 0.2 eV is 1.5 powers of ten at 400 °C.", "100 °C": {"r²SCAN": 1.1, "r²SCAN+rVV10": 1.4, "PBEsol": 2.6, "HSE06": 0.8, "DD-PBE0": 1.0, "r²SCAN's_slowest_and_fastest_cells": [-0.7, 3.7]}, "400 °C": {"r²SCAN": 6.4, "r²SCAN+rVV10": 6.6, "PBEsol": 7.2, "HSE06": 6.3, "DD-PBE0": 6.3, "r²SCAN's_slowest_and_fastest_cells": [5.4, 7.8]}}, "by_cell": {"cell 1": {"search": "147 pulls and 5 bands met 52 sites and 13 converged saddles, in 6,649 force calls, of which the last 3,888 gained little or nothing.", "barrier_eV": {"r²SCAN": 0.93, "r²SCAN+rVV10": 0.91, "PBEsol": 0.83, "HSE06": 0.97, "DD-PBE0": 0.99}, "r²SCAN": {"lowest_site": {"film's_bonds_changed": "none", "neighbours_Å": "O 3.02, O 3.06, O 3.08, H 3.08, H 3.21, O 3.30, H 3.33, O 3.49", "guest's_Bader_charge_e": 0.93, "cell's_moment_μB": 0, "film's_strain_energy_eV": 0.21, "atoms_within_3.6_Å_of_the_guest_xyz": "O 2.43 -0.56 -1.71; O 1.26 2.73 0.54; O -1.31 -2.68 0.76; H -2.65 -0.75 -1.38; H -1.49 -1.89 -2.12; O 0.69 -2.21 2.35; H -1.10 1.90 2.51; C -2.47 -1.80 -1.64; O 2.29 1.99 -1.73; H -1.66 2.90 1.14"}, "highest_top": {"distance_from_the_lowest_site_Å": 6.9, "film's_bonds_changed_since_then": "none", "neighbours_Å": "H 2.76, O 2.83, O 2.92, H 2.99, H 3.04, O 3.10, H 3.19, O 3.48", "guest's_Bader_charge_e": 0.91, "cell's_moment_μB": 0, "film's_strain_energy_eV": 0.68, "atoms_within_3.6_Å_of_the_guest_xyz": "H -1.69 -2.15 0.37; O 0.71 0.46 -2.69; O 1.76 1.04 2.08; H 0.51 -2.91 0.51; H -0.24 2.95 -0.68; O 0.43 -1.06 2.88; H -1.60 2.25 -1.61; C -0.67 2.81 -1.68; Si 1.90 -0.37 2.88; O 2.53 2.39 -0.08; C -2.75 -2.14 0.61"}, "hops": [{"top_eV": 0.45, "neighbours_at_the_top_Å": "H 2.95, H 3.09, H 3.14, H 3.17, O 3.63, O 3.64", "next_site_eV": 0.23, "neighbours_there_Å": "O 3.00, O 3.15, H 3.22, H 3.30, O 3.40, O 3.45", "guest_moves_Å": 4.2, "film's_largest_move_Å": 0.4, "lesser_sites_passed": 1}, {"top_eV": 0.92, "neighbours_at_the_top_Å": "H 2.84, O 2.90, O 2.91, H 2.96, H 2.98, O 3.06, H 3.10, O 3.20, O 3.35", "next_site_eV": 0.74, "neighbours_there_Å": "H 2.86, H 2.94, H 2.96, O 3.02, O 3.10, H 3.14, O 3.33, O 3.34, O 3.45", "guest_moves_Å": 5.5, "film's_largest_move_Å": 2.5, "lesser_sites_passed": 2}, {"top_eV": 0.9, "neighbours_at_the_top_Å": "H 2.81, H 2.98, O 2.98, H 3.05, O 3.10", "next_site_eV": 0.8, "neighbours_there_Å": "H 2.79, H 2.97, O 3.01, H 3.05, O 3.05, O 3.12, O 3.17", "guest_moves_Å": 2.0, "film's_largest_move_Å": 0.9}, {"top_eV": 0.93, "top_is": "the highest point of a pull or a band, as no saddle converged", "neighbours_at_the_top_Å": "H 2.76, O 2.83, O 2.92, H 2.99, H 3.04, O 3.10, H 3.19, O 3.48", "next_site_eV": 0.47, "neighbours_there_Å": "O 2.89, H 2.96, H 3.06, O 3.06, H 3.16, O 3.22, O 3.22, O 3.29, H 3.30, O 3.42, O 3.68", "guest_moves_Å": 2.0, "film's_largest_move_Å": 2.1}, {"top_eV": 0.81, "top_is": "the highest point of a pull or a band, as no saddle converged", "neighbours_at_the_top_Å": "H 2.83, H 2.87, O 2.89, O 2.96, H 3.05, H 3.12, O 3.14, H 3.15", "next_site_eV": 0.0, "neighbours_there_Å": "O 3.02, O 3.06, O 3.08, H 3.08, H 3.21, O 3.30, H 3.34, O 3.49", "guest_moves_Å": 7.5, "film's_largest_move_Å": 2.0, "lesser_sites_passed": 3}], "film's_bonds_changed_at_the_end": "none", "lasting_change_in_the_film_eV": 0.0}}, "cell 2": {"search": "137 pulls and 7 bands met 51 sites and 20 converged saddles, in 7,586 force calls, of which the last 4,266 gained little or nothing.", "barrier_eV": {"r²SCAN": 0.69, "r²SCAN+rVV10": 0.74, "PBEsol": 0.68, "HSE06": 0.63, "DD-PBE0": 0.66}, "r²SCAN": {"lowest_site": {"film's_bonds_changed": "none", "neighbours_Å": "O 2.93, H 3.03, O 3.18, O 3.20, H 3.22, H 3.33, O 3.36, O 3.48", "guest's_Bader_charge_e": 0.93, "cell's_moment_μB": 0, "film's_strain_energy_eV": 0.21, "atoms_within_3.6_Å_of_the_guest_xyz": "O 0.15 1.53 2.49; H -2.56 -1.14 -1.15; O 1.81 2.42 -0.97; O 1.94 0.31 -2.53; H -0.75 -1.32 -2.84; H 2.23 -2.43 0.51; O 2.07 -0.16 2.64; H 0.58 -2.39 -2.30; H 3.26 -1.09 -0.06; O -3.21 1.25 0.50"}, "highest_top": {"distance_from_the_lowest_site_Å": 3.3, "film's_bonds_changed_since_then": "none", "neighbours_Å": "H 2.96, H 3.05, H 3.08, H 3.17, H 3.18, H 3.18, H 3.19, H 3.22, O 3.64", "guest's_Bader_charge_e": 0.94, "cell's_moment_μB": 0, "film's_strain_energy_eV": 0.34, "atoms_within_3.6_Å_of_the_guest_xyz": "H 2.16 1.91 -0.65; H -0.06 -1.43 2.69; H -2.40 -1.85 -0.53; H -1.81 -2.36 1.10; H 3.13 0.47 -0.23; H 0.25 0.71 -3.09; H -0.61 0.22 3.12; H -2.87 -0.27 1.42; C 2.98 1.53 -0.04; C -0.01 -0.64 3.44; C -2.33 -2.67 0.19"}, "hops": [{"top_eV": 0.69, "neighbours_at_the_top_Å": "H 2.96, H 3.05, H 3.08, H 3.17, H 3.18, H 3.18, H 3.19, H 3.22, O 3.64", "next_site_eV": 0.25, "neighbours_there_Å": "H 2.99, O 3.03, H 3.08, H 3.10, O 3.12, O 3.19, O 3.24, O 3.58", "guest_moves_Å": 5.3, "film's_largest_move_Å": 2.1}, {"top_eV": 0.4, "neighbours_at_the_top_Å": "H 2.92, H 2.97, O 3.11, O 3.34, O 3.36, O 3.48, O 3.62", "next_site_eV": 0.13, "neighbours_there_Å": "O 3.08, H 3.11, H 3.16, O 3.18, O 3.23, H 3.25, O 3.39", "guest_moves_Å": 3.2, "film's_largest_move_Å": 2.2, "lesser_sites_passed": 1}, {"top_eV": 0.39, "neighbours_at_the_top_Å": "H 2.94, H 2.97, O 3.12, O 3.31, O 3.40, O 3.44, O 3.63", "next_site_eV": 0.1, "neighbours_there_Å": "H 3.01, O 3.03, O 3.06, O 3.08, H 3.09, O 3.15, O 3.18, O 3.35, O 3.41, O 3.47", "guest_moves_Å": 5.6, "film's_largest_move_Å": 0.8, "lesser_sites_passed": 1}, {"top_eV": 0.58, "neighbours_at_the_top_Å": "H 2.78, O 2.88, H 2.95, H 2.99, O 3.05, O 3.39, O 3.53", "next_site_eV": 0.25, "neighbours_there_Å": "H 2.90, H 2.99, O 3.06, H 3.07, H 3.10, O 3.11, O 3.13, H 3.14, O 3.20, O 3.30, O 3.36, O 3.50", "guest_moves_Å": 3.5, "film's_largest_move_Å": 0.9}, {"top_eV": 0.38, "neighbours_at_the_top_Å": "H 2.77, H 2.99, O 3.02, H 3.04, O 3.07, H 3.11, O 3.15, O 3.19, O 3.25, O 3.35, O 3.44", "next_site_eV": 0.25, "neighbours_there_Å": "H 2.90, H 2.99, O 3.06, H 3.06, H 3.11, O 3.11, O 3.13, H 3.14, O 3.20, O 3.30, O 3.36, O 3.50", "guest_moves_Å": 0.0, "film's_largest_move_Å": 1.8}, {"top_eV": 0.57, "neighbours_at_the_top_Å": "H 2.87, O 2.89, H 2.94, O 3.18, H 3.26, H 3.28", "next_site_eV": 0.14, "neighbours_there_Å": "H 3.14, O 3.15, O 3.23, H 3.25, O 3.44, O 3.47, O 3.60, O 3.62", "guest_moves_Å": 7.8, "film's_largest_move_Å": 2.0, "lesser_sites_passed": 1}], "film's_bonds_changed_at_the_end": "none", "lasting_change_in_the_film_eV": 0.0}}, "cell 3": {"search": "109 pulls and 3 bands met 39 sites and 9 converged saddles, in 5,796 force calls, of which the last 3,994 gained little or nothing.", "barrier_eV": {"r²SCAN": 1.01, "r²SCAN+rVV10": 0.93, "PBEsol": 0.79, "HSE06": 1.08, "DD-PBE0": 1.01}, "r²SCAN": {"lowest_site": {"film's_bonds_changed": "none", "neighbours_Å": "O 3.33, O 3.40, O 3.42, O 3.61, O 3.64, O 3.67", "guest's_Bader_charge_e": 0.95, "cell's_moment_μB": 0, "film's_strain_energy_eV": 0.16, "atoms_within_3.6_Å_of_the_guest_xyz": "O -2.82 -1.13 -1.36; H -0.13 2.37 -2.43; O -1.87 -2.81 0.38; O 2.19 -2.41 -1.03; H -1.86 2.10 -2.13"}, "highest_top": {"distance_from_the_lowest_site_Å": 10.1, "film's_bonds_changed_since_then": "none", "neighbours_Å": "O 2.78, O 2.85, O 2.93, H 2.95, H 3.00, O 3.05, O 3.06, O 3.19, O 3.36", "guest's_Bader_charge_e": 0.9, "cell's_moment_μB": 0, "film's_strain_energy_eV": 0.68, "atoms_within_3.6_Å_of_the_guest_xyz": "O -1.42 -1.06 2.15; O 0.30 -2.07 -1.94; O 1.48 0.18 -2.52; H 1.29 2.43 1.05; H 1.34 1.25 2.37; O -1.76 1.50 1.98; O 1.56 2.39 -1.11; O -1.01 2.60 -1.54; C 1.03 2.26 2.09; O 0.03 -3.07 1.36; Si -2.55 0.11 2.21; Si 2.48 1.31 -1.92; H 2.49 -2.29 -0.36; Si 0.94 -1.21 -3.17; O -1.97 -2.91 -0.78"}, "hops": [{"top_eV": 0.72, "neighbours_at_the_top_Å": "H 2.59, O 2.88, O 3.07, O 3.13, O 3.15, O 3.32, O 3.35", "next_site_eV": 0.59, "neighbours_there_Å": "H 2.66, O 2.92, O 3.00, O 3.07, O 3.07, O 3.22, O 3.30, O 3.38, O 3.41", "guest_moves_Å": 5.3, "film's_largest_move_Å": 2.0, "lesser_sites_passed": 1}, {"top_eV": 0.85, "neighbours_at_the_top_Å": "O 2.77, O 2.84, O 3.03, O 3.04, H 3.11, O 3.42, O 3.47", "next_site_eV": 0.18, "neighbours_there_Å": "O 2.96, H 2.97, H 3.08, O 3.10, H 3.13, O 3.17, O 3.17, H 3.18, O 3.48, O 3.59", "guest_moves_Å": 3.5, "film's_largest_move_Å": 1.5}, {"top_eV": 1.01, "neighbours_at_the_top_Å": "O 2.78, O 2.85, O 2.93, H 2.95, H 3.00, O 3.05, O 3.06, O 3.19, O 3.36", "next_site_eV": 0.68, "neighbours_there_Å": "O 2.82, H 2.92, O 3.02, H 3.04, O 3.09, O 3.19, O 3.23, O 3.25, O 3.29, O 3.33", "guest_moves_Å": 5.9, "film's_largest_move_Å": 1.8}], "film's_bonds_changed_at_the_end": "none", "lasting_change_in_the_film_eV": 0.0}}}, "doubts": ["Some of these results are doubtful; see the notes after them."], "notes_on_the_results": {"doubts": ["The highest top in cell 1 is the highest point of a pull or a band, as no saddle converged, so it's rough, and more often too high than too low.", "In cell 1 a clearly lower chain goes 9.5 Å, so the barrier depends much on the distance that is asked."]}, "run_times": ["further relaxations at one charge, in r²SCAN at the searches' cutoff, in our DFT code, 3 runs (126 atoms): 44 to 56 s each on one H100.", "a stretch of the search for hops, in r²SCAN at the searches' cutoff, in our DFT code, 3 runs (126 atoms): 571 to 803 s each on one H100.", "single points in r²SCAN, with the search for lower states, in our DFT code, 8 runs (125 to 126 atoms): 117 to 436 s each on 8 vCPUs (AMD EPYC 9755).", "single points in r²SCAN, then r²SCAN+rVV10, then PBEsol, with the search for lower states, in our DFT code, 9 runs (126 atoms): 72 to 129 s each on 8 vCPUs (AMD EPYC 9755).", "single points in HSE06, then DD-PBE0, with the search for lower states, in our DFT code, 9 runs (126 atoms): 15 to 44 s each on one H100.", "relaxations of the film with the guest taken out, in r²SCAN at the searches' cutoff, in our DFT code, 3 runs (125 atoms): 180 to 318 s each on 4 vCPUs (AMD EPYC 9755)."]}